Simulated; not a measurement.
{"formula": "K2AuBr2Cl2", "space_group": "Fmmm", "property": "Mössbauer parameters", "of": {"nucleus": "197Au"}, "method": {"name": "r²SCAN+rVV10", "program": "dft", "known_error": "Those of linear gold(I) were 11 to 38% too small, and those of square-planar gold(III) up to 1.9 mm/s off, most of all where the measured one is near zero. These runs use the DFT code's usual PAW data, as the ground state did."}, "notes": ["The hyperfine field rests on the calculated magnetic order, leaves out its orbital and dipolar parts, which can be as large, and isn't given as a value. It has hardly been tested at this nucleus, and may be several times off.", "Spin–orbit coupling is left out, which can move the gradients at and beside Au. In our tests it moved some heavy elements' by next to nothing, and Bi's in Bi₂Se₃ by over half.", "The gradients are those of the magnetic state, whose order, uneven filling of the orbitals or slight distortion can give a site a gradient or an asymmetry that the structure's symmetry forbids.", "The line was fitted to shifts from −1.47 to +2.45 mm/s, so one outside that range may be further off.", "The remaining notes are on the crystal's structure and ground state.", "Without a U, the gap in r²SCAN+rVV10 of a compound with moments on an open d shell can be several times too narrow.", "r²SCAN+rVV10 can choose the wrong magnetic order, or give one to a crystal that really has none."], "caution": "The crystal's structure or ground state is in some doubt; see the notes after the results.", "values": {"sites": {"Au": {"isomer_shift_mm_per_s": null, "quadrupole_splitting_mm_per_s": 2.28, "Vzz_1e21_V_per_m2": 21.4, "asymmetry": 0.16, "Vzz_axis": "along a", "contact_hyperfine_field_T": null}}}, "structure": {"cell": {"a": 8.15, "b": 9.592, "c": 10.882}, "sites": [["K", "8f", 0.25, 0.25, 0.25], ["Au", "4a", 0, 0, 0], ["Br", "8h", 0, 0.2707, 0], ["Cl", "8i", 0, 0, 0.2221]], "relaxed_in": "r²SCAN+rVV10", "starting_structure": "a calculated one from the Alexandria database"}, "ground_state": {"method": "r²SCAN+rVV10", "program": "dft", "energy_above_hull_meV_per_atom": 43, "magnetic_order": "antiferromagnetic"}, "notes_on_the_results": {"notes": ["The parameters are for atoms at rest. Velocities are for the γ ray of 77.3 keV. The splitting has the sign of eQVzz, for the ground level's tabulated quadrupole moment Q of +547 mb (Stone, IAEA, INDC(NDS)-0833, 2021).", "At Au the isomer shift comes out as −1.65 mm/s.", "At Au the calculation gives a contact hyperfine field of size 100.4 T.", "By Löwdin's projections in the DFT code, Au's d orbitals hold 9.52 electrons, and dxy + dx²−y² − (dxz + dyz)/2 − dz² is −0.32, with z along the axis of Vzz. These counts move charge from anions to cations, so they compare only between sites with like neighbours, and to about 0.03 electron. A positive imbalance makes Vzz more positive, but uneven p orbitals, which aren't counted, often outweigh it.", "The isomer shift is against a source in Pt, from the density at the nucleus by a straight line that is fitted to the measured shifts of 12 sites. It misses those by nearly a fifth of their range, so the shift isn't given as a value.", "The remaining notes are on the crystal's structure and ground state.", "A non-collinear magnetic order, of which none was calculated, is likely to be lower."]}, "run_times": {"this_property": ["r²SCAN+rVV10 single point with electric field gradients (14 atoms, 96 k-points, spin-polarised): 40 s on 4 vCPUs (Intel Xeon).", "r²SCAN+rVV10 single point (14 atoms, 96 k-points, spin-polarised): 30 s on 16 vCPUs (Intel Xeon).", "Together these used 11 vCPU-minutes."]}}